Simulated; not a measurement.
{"formula": "C4H4AgF4N2NbO", "space_group": "Cmce", "property": "Bader charges", "method": {"name": "r²SCAN+rVV10, with Bader's analysis of the density", "program": "our DFT code", "known_error": "In our tests on over 100 crystals, our DFT code's and VASP's mean charges of an element differed by 0.01 e in the median, and by about 0.3 e at most, in perchlorates, where our DFT code's match a calculation with all the electrons."}, "notes": ["A Bader charge is not an oxidation state: in a salt it's usually smaller, and in an alloy it also counts how the atoms share the space.", "Our own script averages the atoms' charges, and gives any maximum of the density on a bond between two like atoms of a non-metal or metalloid to those atoms.", "The remaining notes are on the crystal's structure and ground state.", "r²SCAN+rVV10 puts Cu's and Ag's filled d levels too high, so such a compound's gap is typically 0.6 to 1.1 eV too narrow, and can close."], "values": {"mean_charges_e": {"Ag": 0.71, "Nb": 3.03, "C": 0.55, "O": -1.13, "N": -1.28, "H": 0.15, "F": -0.71}, "mean_basin_volumes_Å3": {"Ag": 19.9, "Nb": 8.8, "C": 10.6, "O": 14.8, "N": 14.1, "H": 5.3, "F": 15.9}}, "structure": {"cell": {"a": 14.135, "b": 7.685, "c": 14.794}, "sites": [["Ag", "8f", 0, 0.2295, 0.0267], ["Nb", "8f", 0, 0.038, 0.7434], ["C", "16g", 0.1899, 0.2252, 0.4315], ["C", "16g", 0.2132, 0.2149, 0.0816], ["O", "8f", 0, 0.2326, 0.2191], ["N", "16g", 0.153, 0.2399, 0.013], ["H", "16g", 0.1414, 0.2043, 0.3761], ["H", "16g", 0.184, 0.1856, 0.1476], ["F", "8f", 0, 0.0449, 0.3801], ["F", "8f", 0, 0.0654, 0.8734], ["F", "16g", 0.135, 0.0086, 0.7444]], "relaxed_in": "r²SCAN+rVV10", "starting_structure": "a measured one from the Crystallography Open Database"}, "ground_state": {"method": "r²SCAN+rVV10", "program": "our DFT code", "energy_above_hull_meV_per_atom": 202, "magnetic_order": "none"}, "run_times": {"this_property": ["Our DFT code, r²SCAN+rVV10 single point with Bader charges (68 atoms, 48 k-points): 48 s on 16 vCPUs (AMD EPYC)."]}}